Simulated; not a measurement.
{"formula": "Ag2HgGeS4", "space_group": "I-42m", "property": "quasiparticle band gap", "method": {"name": "G₀W₀ from r²SCAN with the DFT code's correction for the incomplete basis, without phonons or spin–orbit coupling, but for the values that name the coupling", "program": "The DFT code, with the basis correction from", "known_error": "In our tests on 29 compounds of Ag, G₀W₀ from r²SCAN with the basis correction and the self-energy's diagonal alone missed 16 measured band gaps by 0.2 eV on average (by 7% in the median) and by 0.4 at worst, and was too wide in 4 and too narrow in 12. It lay from 0.27 eV below to 0.70 eV above the 13 measured optical gaps, which excitons can lower, and differed from them by 9% in the median. Spin–orbit coupling was included in those tests."}, "notes": ["For the gap with spin–orbit coupling, each band edge is moved as the coupling moves it in r²SCAN."], "values": {"band_gap_eV": 1.33, "gap_type": "direct", "valence_top_at": "Γ", "conduction_bottom_at": "Γ", "least_direct_gap_eV": 1.33, "numerical_error_eV": 0.25, "quasiparticle_weight_at_valence_top": 0.74, "quasiparticle_weight_at_conduction_bottom": 0.78, "gap_between_the_same_states_in_r²SCAN_eV": 0.55, "gap_between_the_same_states_with_bare_exchange_eV": 6.8, "band_gap_with_spin_orbit_eV": 1.31, "least_direct_gap_with_spin_orbit_eV": 1.31}, "structure": {"cell": {"a": 5.627, "c": 11.701}, "sites": [["Ag", "4d", 0, 0.5, 0.25], ["Hg", "2a", 0, 0, 0], ["Ge", "2b", 0, 0, 0.5], ["S", "8i", 0.2232, 0.2232, 0.3837]], "relaxed_in": "r²SCAN", "starting_structure": "a calculated one from the Alexandria database"}, "ground_state": {"method": "r²SCAN", "program": "dft", "energy_above_hull_meV_per_atom": 11, "band_gap_eV": 0.55, "band_gap_with_spin_orbit_eV": 0.52, "magnetic_order": "none"}, "notes_on_the_results": {"notes": ["On 288 k-points, with the screening and the empty bands cut off at 100 eV, G₀W₀'s gap is an unconverged 1.04 eV between the final edge states. Extrapolating the mesh, from 72 and 288 points, changes that by +0.03 eV. The DFT code's own correction for the incomplete basis, taken from two further runs on 72 k-points, one without it and one with it and with the program's own choice of bands and screening cutoff, changes it by +0.27 eV. The numerical error is about ±0.25 eV, mostly from the basis. The basis's share of that error isn't measured for this crystal, but is taken as 40% of the correction, and at least 0.25 eV.", "The compact d levels of Ag converge very slowly with the basis in GW, so where they form a band edge, the gap rests on the DFT code's correction for that basis, and may be off by a few tenths of an eV.", "As is usual, this G₀W₀ takes only the self-energy's diagonal, and linearises the quasiparticle equation. The weights Z are from the runs without the basis correction.", "The DFT code gives the quasiparticle levels and their correction for the basis, and our own scripts extrapolate them in k-points and interpolate them onto a denser mesh of k-points.", "The remaining notes are on the crystal's structure and ground state.", "The crystal lies 11 meV per atom above another structure of this formula, one from the Materials Project in space group Pc."]}, "run_times": {"this_property": ["G₀W₀@r²SCAN quasiparticle energies with their ground state (8 atoms, 32 k-points, 469 bands, 100 eV screening cutoff): 27 s on 4 vCPUs (AMD EPYC).", "G₀W₀@r²SCAN quasiparticle energies with their ground state (8 atoms, 72 k-points, 469 bands, 100 eV screening cutoff): 24 s on 16 vCPUs (AMD EPYC).", "G₀W₀@r²SCAN quasiparticle energies with their ground state (8 atoms, 288 k-points, 469 bands, 100 eV screening cutoff): 33 s on 60 vCPUs (AMD EPYC).", "r²SCAN single point with band energies, 2 runs (8 atoms, 147 k-points): 10 s (bands at 17 k-points) and 10 s (bands at 24 k-points) on 4 vCPUs (AMD EPYC).", "G₀W₀@r²SCAN quasiparticle energies without the basis correction, with their ground state (8 atoms, 72 k-points, 469 bands, 100 eV screening cutoff): 3.0 min on 4 vCPUs (Intel Xeon).", "G₀W₀@r²SCAN quasiparticle energies with the basis correction, with their ground state (8 atoms, 72 k-points, 289 bands, 100 eV screening cutoff): 3.1 min on 4 vCPUs (Intel Xeon).", "r²SCAN+SOC single point with band energies (8 atoms, 75 k-points, with a search for the band edges over many further k-points): 13 s on 16 vCPUs (AMD EPYC).", "Together these used 70 vCPU-minutes."]}}